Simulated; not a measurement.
{"property": "XPS core-level shifts at a defect", "host": "wurtzite BeO", "formula": "BeO", "space_group": "P6_3mc", "defect": "B on a site of Be next to B on a site of Be", "symbol": "B_Be–B_Be(-2)", "charge": -2, "series": ["Core-level shifts of B in wurtzite BeO", "Core-level shifts of the host's atoms around a guest on a site of Be next to B on a site of Be in wurtzite BeO"], "method": "Every value is calculated by DFT, and not measured, in the plane-wave PAW program VASP 6.6.1. The cell has 224 sites, on a lattice from r²SCAN in our DFT code, with one mean-value k-point, a cutoff of 410 eV and the PAW files B_GW, Be_GW and O. The start is the lowest state of this charge in an earlier search of many sites, shapes and spins, in r²SCAN and HSE06. Its relaxation is in the meta-GGA r²SCAN, as a closed shell. That state's bonds, charges and core levels are used to choose at most three atoms, within 5.5 Å of the defect. On that structure, r²SCAN, the screened hybrid HSE06 and the GGA PBEsol give each one's binding energy as the difference of two total energies (ΔSCF), without and with a whole core hole. Its electron leaves the cell, the valence electrons relax, and the atoms and the other core electrons are held. The hole has no spin, and there is no spin–orbit coupling. Such an energy holds a constant of the PAW file, so only its shift is given, from a reference in the same supercell. Our own code aligns each cell with the perfect one by its far atoms' core levels, and takes out the potential of a charged defect's images, as Kumagai and Oba's point charges (Phys. Rev. B 89, 195205) in the crystal's calculated static permittivity. Bader charges are from critic2, with the smooth valence density summed in the whole density's basins, so they can differ from all-electron ones. The warm-ups start from neutral atoms' density, which in a charged cell draws a harmless warning from VASP's mixer (BRMIX).", "definitions": "A positive shift is to a higher binding energy. It's that between two peaks of one sample, with one Fermi level, in the limit of few defects. A defect that moves the Fermi level also moves all the peaks together, which isn't counted. A charged defect's own potential is counted, with no screening by free carriers or by a nearby defect of the other sign. The initial-state part is from the Kohn–Sham core level in the ground state, and the screening part is the rest, which is negative where the electrons screen the hole better than at the reference. The final state is the one that an SCF with a closed shell reached, and there are no satellites, widths or intensities. Few atoms lie beside a dilute defect, so a shift doesn't show that its peak could be seen. A small v is a vacancy.", "lab_check": "This method missed its lab check, whose mark was a mean miss of 25%. On 36 shifts of a host's atom with one or two known bonds changed, r²SCAN's mean miss was 0.63 eV, or 56% of the measured shifts' mean size (59% in HSE06 and 52% in PBEsol). Of the 34 that were measured at 0.3 eV or more, it gave 33 the right sign and 1 almost no shift, but it gave the smaller shift of Si–H in silicon the wrong sign. All are lines of O, C, Si, Ge or As, so no metal's line was checked, and none was measured at a lone defect in a bulk crystal. They are of the same bond at a surface, at an interface or in a film, where its strain, screening and charge differ. Our shift was too large in 13 of the 14 where our defect was charged (mostly O–H), and too small in 15 of the 22 where it was neutral. On 6 shifts between two forms of a guest, mostly in heavily doped or implanted samples, r²SCAN's mean miss was 2.55 eV (89%), with every sign right. Most of that miss is from two shifts in SiO₂ between forms of opposite charge, which it made about 2.5 times too large.", "known_error": "In our tests in r²SCAN, a cell about twice as large moved 35 shifts at 16 charged defects by a mean 0.02 eV (1.5% of their mean size) and at most 0.08, and 12 shifts at 6 neutral ones by a mean 0.04 eV (6%) and at most 0.15, at a deep defect in silicon. A cutoff of 600 eV with harder PAW files for the light elements moved 20 shifts by a mean 0.01 eV (0.7%). Like atoms' core levels in the perfect cells differ by up to 0.04 eV, and mostly by under 0.01, so a shift of under 0.1 eV means little. Searching 61 defects again, with three times the random moves, found a lower state at 7 of their 183 stable charges (4%).", "notes": ["In r²SCAN 0.65 electrons lie in Bader basins with no nucleus, in the vacancy or in bonds, and no atom's charge counts them.", "In our test on one pair of gas molecules, the frozen core of this PAW file for B made the B 1s shift 7% larger than all-electron ΔSCF's in PySCF."], "lines": [{"line": "B 1s", "atom": "B1", "which": "the defect's own B", "neighbours_in_r²SCAN": "2 O at 1.40 to 1.62 Å, 1 B at 1.53 Å and 2 Be at 1.97 to 1.99 Å", "Bader_charge_in_r²SCAN_e": 1.22, "against": "the line of B_Be(+1) in the same crystal", "shift_eV": {"r²SCAN": -6.93, "HSE06": -6.9, "PBEsol": -6.56}, "agreement_between_methods": "The three methods agree on the sign. They span 0.37 eV, or 5% of their mean size.", "parts_in_r²SCAN_eV": {"initial_state": -5.85, "screening": -1.08}, "alignment_and_images_included_in_r²SCAN_eV": -1.45, "reference_sites_in_r²SCAN": [{"neighbours": "4 O at 1.51 Å", "Bader_charge_e": 2.37}]}, {"line": "B 1s", "atom": "B2", "which": "the defect's own B", "neighbours_in_r²SCAN": "2 O at 1.44 to 1.60 Å, 1 B at 1.53 Å and 1 Be at 2.09 Å", "Bader_charge_in_r²SCAN_e": 1.07, "against": "the line of B_Be(+1) in the same crystal", "shift_eV": {"r²SCAN": -6.16, "HSE06": -6.11, "PBEsol": -5.84}, "agreement_between_methods": "The three methods agree on the sign. They span 0.32 eV, or 5% of their mean size.", "parts_in_r²SCAN_eV": {"initial_state": -4.91, "screening": -1.25}, "alignment_and_images_included_in_r²SCAN_eV": -1.44, "reference_sites_in_r²SCAN": [{"neighbours": "4 O at 1.51 Å", "Bader_charge_e": 2.37}]}, {"line": "O 1s", "atom": "O3", "which": "the O whose bonds the defect changes most, or one of several such, which is on or near a site of its own, 1.4 Å from the nearest part of the defect", "neighbours_in_r²SCAN": "1 B at 1.40 Å and 2 Be at 1.54 to 1.58 Å", "Bader_charge_in_r²SCAN_e": -1.68, "against": "the line of O in the perfect crystal", "shift_eV": {"r²SCAN": -2.1, "HSE06": -2.11, "PBEsol": -2.04}, "agreement_between_methods": "The three methods agree on the sign. They span 0.07 eV, or 3% of their mean size.", "parts_in_r²SCAN_eV": {"initial_state": -2.01, "screening": -0.09}, "alignment_and_images_included_in_r²SCAN_eV": -0.93, "reference_sites_in_r²SCAN": [{"neighbours": "4 Be at 1.64 to 1.65 Å", "Bader_charge_e": -1.72}]}], "structure_in_r²SCAN": {"shape": "One B lies between the sites, with 2 O at 1.40 to 1.62 Å, 1 B at 1.53 Å and 2 Be at 1.97 to 1.99 Å. One B lies 0.60 Å from a 4-fold site of Be, with 2 O at 1.44 to 1.60 Å, 1 B at 1.53 Å and 1 Be at 2.09 Å. A 4-fold site of Be is empty, 1.18 Å from the B and 2.69 Å from the B. Those two atoms are 1.53 Å apart. Of the host's other atoms, these have drawn apart: O–Be from 1.64 to 2.49 Å.", "largest_force_eV_per_Å": 0.02, "triplet_above_the_closed_shell_at_this_structure_and_k_point_eV": 3.16, "nearest_and_most_shifted_atoms": {"columns": "atom, x, y and z (Å from the defect's middle), Bader charge (e), and initial-state shift (eV; B 1s, Be 1s and O 1s) from its own site in the perfect crystal, or for one of the defect's own atoms from its reference", "rows": ["B1 -0.150 -0.064 0.021 +1.22 -5.85", "B2 0.638 1.221 0.267 +1.07 -4.91", "O3 -0.990 0.125 -1.078 -1.68 -2.01", "O4 1.092 1.378 1.622 -1.72 -0.51", "O5 -0.480 -0.998 1.299 -1.68 -0.38", "O6 0.840 2.521 -0.636 -1.69 +0.09", "O7 1.005 -2.004 -0.920 -1.68 -2.70", "O8 -2.059 -2.084 -0.884 -1.68 -2.83", "Be9 -0.560 0.556 1.840 +1.72 -0.46", "Be10 1.696 -0.750 -0.241 +1.69 -2.40", "Be11 -1.930 1.137 -0.301 +1.72 -0.99", "Be12 0.914 2.878 2.029 +1.71 -0.87", "O13 2.530 0.322 -0.976 -1.69 -2.90", "Be14 2.320 0.423 1.974 +1.72 -1.09", "Be15 -0.512 3.431 -0.224 +1.72 -0.40", "Be16 -1.827 -1.879 1.790 +1.73 -0.50", "Be17 0.887 -1.948 -2.465 +1.72 -1.67", "Be18 2.273 0.347 -2.482 +1.72 -1.61", "O19 3.734 -2.033 -0.879 -1.69 -2.56"]}, "references": {"B_Be(+1)": "One B lies on a 4-fold site of Be, with 4 O at 1.51 Å."}, "primitive_cell_Å": ["2.6907 0.0000 0.0000", "-1.3454 2.3303 0.0000", "0.0000 0.0000 4.3706"], "supercell_matrix": [[-3, -5, 1], [-5, -3, -1], [4, 1, -2]], "nearest_image_Å": 12.5}, "run_times": ["r²SCAN relaxation in VASP, with core levels and a triplet's single point, 2 runs (224 atoms): 412 to 821 s each on 16 vCPUs (AMD EPYC).", "r²SCAN relaxation of the perfect cell in VASP, with core levels (224 atoms): 248 s on 16 vCPUs (AMD EPYC).", "r²SCAN single point in VASP, and its Bader charges in critic2, 3 runs (224 atoms): 172 to 473 s each on 16 vCPUs (AMD EPYC, Intel Xeon).", "r²SCAN single points without a core hole and with each, in VASP, from a semilocal warm-up, 3 runs (224 atoms): 407 to 847 s each on 16 vCPUs (AMD EPYC, Intel Xeon).", "HSE06 single point without a core hole, in VASP, from a semilocal warm-up, 3 runs (224 atoms): 637 to 876 s each on 16 vCPUs (AMD EPYC, Intel Xeon).", "HSE06 single point with a core hole, in VASP, from a semilocal warm-up, 5 runs (224 atoms): 625 to 917 s each on 16 vCPUs (AMD EPYC, Intel Xeon).", "PBEsol single points without a core hole and with each, in VASP, from a semilocal warm-up, 3 runs (224 atoms): 247 to 503 s each on 16 vCPUs (AMD EPYC).", "PBEsol single point without a core hole, in VASP, from a semilocal warm-up (224 atoms): 63 s on 16 vCPUs (AMD EPYC)."]}